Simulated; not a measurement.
{"formula": "TaFe2Al5", "space_group": "I4/mmm", "property": "magnetocrystalline anisotropy and orbital moments", "method": {"name": "r²SCAN with spin–orbit coupling, in the projected form, by second variation, summed by tetrahedra", "program": "dft", "known_error": "On 20 ferromagnetic metals in our tests, given their measured structures and orders, it had the measured easy direction for 16 and the anisotropy constant within a factor of two for 10, but another order can reverse its sign. r²SCAN has no unique form for spins that can tilt. On 60 random magnets with small cells, in the DFT code but with smearing, older PAW data and coarser k-meshes, the spin–orbit part in its multicollinear form, which we trust less, differed from the projected form's by a median of 21%, and had the other sign for 6. In the projected form, second variation came within 10% of self-consistent runs for 56 of the 58 of those that had both."}, "notes": ["In the calculated order, spins are opposed in half of the Fe–Fe pairs at 2.75 Å and in all at 3.89 Å. The real crystal's pattern can be another.", "The anisotropy is for 0 K, and includes the dipolar energy. We haven't tested the orbital moments against measurements.", "The remaining notes are on the crystal's structure and ground state.", "r²SCAN puts the magnetic metals Cr, Fe and Co too low in energy beside many of their compounds, so one that has been made can seem unstable, most of all where that element is among its competing phases.", "r²SCAN can give a metal moments that are too large, or that the real one lacks, and can choose the wrong order."], "caution": "Some of these results are doubtful; see the notes after them.", "structure": {"cell": {"a": 3.885, "c": 14.912}, "sites": [["Ta", "2a", 0, 0, 0], ["Fe", "4e", 0, 0, 0.247], ["Al", "2b", 0, 0, 0.5], ["Al", "8g", 0, 0.5, 0.1403]], "relaxed_in": "r²SCAN", "starting_structure": "a calculated one from the Alexandria database"}, "values": {"anisotropy_constant_MJ_per_m3": 0.12, "anisotropy_energy_meV_per_magnetic_atom": 0.043, "easy_axis": "[110]", "hard_axis": "c", "direction_is_clear_of_the_k_point_error": true, "orbital_moments_μB": {"spins along [110]": {"Ta": -0.006, "Fe": 0.052}, "spins along [1 −1 0]": {"Ta": -0.015, "Fe": 0.059}}}, "ground_state": {"method": "r²SCAN", "program": "dft", "energy_above_hull_meV_per_atom": 60, "magnetic_order": "antiferromagnetic", "kind_of_order_is_decided_in_this_method": false}, "notes_on_the_results": {"notes": ["Spin–orbit coupling is added to the collinear state by second variation. In r²SCAN the spin moments within atomic spheres are Ta ±0.07, Fe ±2.13 μB.", "The easiest direction is [110]. Spins along [1 −1 0] cost 0.043 meV per magnetic atom more, and along c, the hardest, 0.100. The barrier between the first two is K = 0.124 MJ/m³, to within about 0.044 from the k-points and how they are summed. The order has less symmetry than the crystal, and this is for the domain whose spins are reversed by the shortest step along [1 −1 1] and kept by that along [111].", "In meV per magnetic atom, the energy along [1 −1 0] less that along [110] is made of +0.020 from spin–orbit coupling in second variation with smearing, −0.031 from removing the smearing and +0.054 from the dipolar fields between the atoms (without a sample's shape). Half the change in each element's spin–orbit energy is Ta +0.052, Fe −0.041, Al +0.003. That splits what two elements cause together equally between them, and would add up to the first part if second order were exact. The shares leave out what removing the smearing adds, so they are at best a rough guide to which element causes the anisotropy.", "Orbital moments are means over a site's atoms, projected on orthogonalised (Löwdin) atomic orbitals, in second variation, and positive where parallel to the atom's spin.", "The elements' parts nearly cancel, so second variation may be far off a self-consistent result.", "The dipolar part is summed over the spin density of the run without spin–orbit coupling. It leaves out each atom's field on itself, taking an atom to be all the points that lie nearest to it. With touching spheres as the atoms, it would be +0.051 meV per magnetic atom, in place of +0.054.", "In its projected form, r²SCAN sees the spin density only along the direction that is being tested, so a tilt of the spins away from that direction has no exchange field.", "The finest k-mesh has 2,400 points. The directions' energies are summed on it by tetrahedra, which have no smearing but converge more slowly with the k-mesh. The density, the spin and orbital moments and the elements' shares have a Gaussian smearing of 0.1 eV. The PAW data and the cutoff, of 561 eV, are the defaults of the DFT code.", "The remaining notes are on the crystal's structure and ground state.", "The magnetic order is undecided, since the lowest states are too close to rank with confidence.", "In its magnetic order, a distortion strains the crystal by up to 1.2%, which is averaged out in the structure that is given."]}, "run_times": {"this_property": ["r²SCAN single point (16 atoms, 300 k-points, spin-polarised): 24 s on 8 vCPUs (Intel Xeon).", "NumPy and SciPy, dipolar sum over the spin density: 5 s on 8 vCPUs (Intel Xeon).", "r²SCAN single point with force-theorem magnetic anisotropy, continued from the converged state (16 atoms, 300 k-points, 2,400-point k-mesh for the non-self-consistent bands, spin-polarised): 5.1 min on 8 vCPUs (Intel Xeon).", "Together these used 45 vCPU-minutes."]}}